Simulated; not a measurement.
{"formula": "Mn6CoPt", "space_group": "P4/mmm", "property": "relaxed structure and formation energy", "method": {"name": "r²SCAN", "program": "dft", "known_error": "On magnetic metals in our tests, it missed measured formation enthalpies by 0.08 eV per atom and volumes by 2% on average. Its competing phases and elements may have used any of our builds. Put on one zero, their energies agreed within 0.13 meV per atom in nine of ten, but about one magnetic run in fifty ended in another state."}, "notes": ["A learned potential took the relaxation's first steps, and DFT finished it. No distortion of lower symmetry was looked for, except any that an order of spins or orbitals brings, so the crystal may be unstable against one.", "The values with spin–orbit coupling rest on a further run, with no atom moved and the spins started along c. All the others leave it out.", "The hull is built from a list of measured and predicted phases of these elements, in the same method. Most of those were relaxed by a learned potential and then loosely by DFT, which in a few left the potential's cell as it was.", "In our tests the cohesive energies of 22 transition metals missed by 0.4 eV per atom on average, and a compound carries its elements' errors in proportion.", "The states at the Fermi level are averaged over about 0.1 eV.", "A label such as Mn1 counts that element's sites, in the structure's order.", "The formation energy is relative to antiferromagnetic δ-Mn (lower in r²SCAN than its usual form), ferromagnetic fcc Co (lower in r²SCAN than its usual form) and fcc Pt.", "Our list of phases has no other structure of this formula, so none was compared.", "r²SCAN puts the magnetic metals Cr, Fe and Co too low in energy beside many of their compounds, so one that has been made can seem unstable, most of all where that element is among its competing phases. In our tests, the formation energies of CoSb, Co₂P, Zr₂Co, HfCo₂, FeGe, FeSi and Cr₃Si lay about 0.1 to 0.2 eV per atom above measured ones, but those of Pt's alloys with Cr or Fe (CrPt₃, FePt, FePt₃ and Fe₃Pt) lay about as far below.", "r²SCAN can give a metal moments that are too large, or that the real one lacks, and can choose the wrong order.", "r²SCAN's large moments on Mn made several metals' volumes over 5% too large in our tests."], "structure": {"cell": {"a": 3.815, "c": 7.399}, "sites": [["Mn", "1a", 0, 0, 0], ["Mn", "1b", 0, 0, 0.5], ["Mn", "4i", 0, 0.5, 0.2356], ["Co", "1c", 0.5, 0.5, 0], ["Pt", "1d", 0.5, 0.5, 0.5]], "relaxed_in": "r²SCAN", "before_relaxation": {"source": "a calculated one from the Open Quantum Materials Database", "space_group": "P4/mmm", "cell": {"a": 3.63, "c": 7.212}, "sites": [["Mn", "1a", 0, 0, 0], ["Mn", "1b", 0, 0, 0.5], ["Mn", "4i", 0, 0.5, 0.2366], ["Co", "1c", 0.5, 0.5, 0], ["Pt", "1d", 0.5, 0.5, 0.5]]}}, "values": {"formation_energy_eV_per_atom": -0.251, "energy_above_hull_meV_per_atom": 74, "cohesive_energy_eV_per_atom": 3.97, "band_gap_eV": 0.0, "states_at_fermi_level_per_eV_per_atom": 0.36, "unenhanced_sommerfeld_coefficient_mJ_per_K2_per_mol_of_atoms": 0.86, "density_g_per_cm3": 9.0, "volume_Å3_per_atom": 13.46, "magnetic_order": "ferrimagnetic", "kind_of_order_is_decided_in_this_method": true, "net_moment_μB_per_formula_unit": 7.05, "formation_energy_with_spin_orbit_eV_per_atom": -0.248, "band_gap_with_spin_orbit_eV": 0.0, "states_at_fermi_level_with_spin_orbit_per_eV_per_atom": 0.36, "dimensions_of_bonding": 3, "is_polar": false, "nearest_neighbours_Å": {"Mn–Co": 2.58, "Mn–Mn": 2.58, "Mn–Pt": 2.7}, "neighbours": {"Mn1": "8 Mn at 2.58 Å and 4 Co at 2.70 Å [cuboctahedron]", "Mn2": "4 Pt at 2.70 Å and 8 Mn at 2.73 Å [cuboctahedron]", "Mn3": "8 Mn (2 at 2.58, 4 at 2.70 and 2 at 2.73 Å), 2 Co at 2.58 Å and 2 Pt at 2.73 Å [cuboctahedron]", "Co": "12 Mn (8 at 2.58 and 4 at 2.70 Å) [cuboctahedron]", "Pt": "12 Mn (4 at 2.70 and 8 at 2.73 Å) [cuboctahedron]"}, "shortest_distances_of_other_pairs_Å": {"Co–Pt": 3.7, "Co–Co": 3.81, "Pt–Pt": 3.81}, "lowest_mixture_of_other_formulas": [{"formula": "Mn3Pt", "space_group": "I4/mmm", "share_of_atoms": 0.5, "formation_energy_eV_per_atom": -0.479, "structure_is_by_analogy": true}, {"formula": "Mn2Co", "space_group": "I4/mmm", "share_of_atoms": 0.375, "formation_energy_eV_per_atom": -0.227, "structure_is_from": "our own calculations"}, {"formula": "Mn", "share_of_atoms": 0.125}], "energy_above_that_mixture_meV_per_atom": 74}, "notes_on_the_results": {"notes": ["The relaxed crystal is itself among the listed phases, one built by analogy with a form of Mn₆RhPt."]}, "run_times": {"relaxation_and_ground_state": ["The learned potential PET-OMat, first guess at the structure, which DFT may not use (8 atoms): 9 s on 4 vCPUs (AMD EPYC).", "r²SCAN single point, 44 runs (spin-polarised): from 9 s (8 atoms, 100 k-points) to 67 s (8 atoms, 294 k-points, light settings) on 4 vCPUs (AMD EPYC), summing to 15 min.", "r²SCAN single point, 11 runs (spin-polarised): from 14 s (8 atoms, 800 k-points) to 50 s (16 atoms, 400 k-points) on 16 vCPUs, summing to 4.3 min.", "r²SCAN relaxation, 10 runs (spin-polarised): from 9 s (8 atoms, 384 k-points, 3 steps) to 71 s (16 atoms, 192 k-points, 7 steps) on 16 vCPUs (AMD EPYC), summing to 5.0 min.", "r²SCAN single point with band energies (8 atoms, 800 k-points, bands at 205 k-points, spin-polarised): 16 s on 16 vCPUs (AMD EPYC).", "r²SCAN single point with density of states (8 atoms, 216 k-points, 1,728-point k-mesh for the density of states, spin-polarised): 13 s on 16 vCPUs (AMD EPYC).", "r²SCAN+SOC single point with density of states (8 atoms, 216 k-points, 1,728-point k-mesh for the density of states): 26 s on 16 vCPUs (AMD EPYC).", "Together these used 3.8 vCPU-hours."]}}